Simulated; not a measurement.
{"formula": "Sr2AgCuSe2F2", "space_group": "P-4m2", "property": "Seebeck coefficient against doping and temperature", "of": {"carriers": "electrons"}, "method": {"name": "Boltzmann equation at a constant relaxation time, on HSE06's bands with spin–orbit coupling, as our own script fitted them to its levels and r²SCAN's", "program": "The DFT code and BoltzTraP2 26.3.1", "known_error": "In our only tests with gaps over 1 eV in r²SCAN, on three oxides and TiCoSb, whose gaps reach 2.2 eV, it fell short of all 14 measured coefficients, typically by a third. Our checks add no k-points between the lines that a note describes, so a value can occasionally be off by several times what they show, above all where many bands cross near an edge, as in a supercell."}, "notes": ["Each mass is that of one parabolic band with as many electrons and the same conductivity or Seebeck coefficient.", "The values without an axis are for grains of all orientations side by side.", "While one sign of carrier conducts, the coefficient depends on how the relaxation time changes with energy, and not on its length. The second set of values has scattering in proportion to the density of states, which in doped crystals missed measurements by more, nearly always falling short, and sometimes had the wrong sign.", "The highest power factor is sought among the dopings of 10¹⁷ to 10²¹ per cm³ that give the coefficient the carriers' own sign, and leave the Fermi level within 0.5 eV of the gap.", "Doping only moves the Fermi level in the static crystal's bands, which is crude at 10²¹ per cm³. Phonon drag and polarons are left out, and whether the crystal can be so doped or so heated isn't calculated.", "The remaining notes are on the crystal's structure and ground state.", "r²SCAN puts Cu's and Ag's filled d levels too high, so such a compound's gap is typically 0.6 to 1.1 eV too narrow, and can close."], "caution": "Some of these results are doubtful; see the notes after them.", "values": {"net_doping_per_cm3": [1e+18, 1e+19, 1e+20, 1e+21], "seebeck_coefficient_microvolt_per_K": {"300 K": [-335, -154, -43, null], "600 K": [-427, -235, -84, null], "900 K": [-482, -288, -119, null]}, "seebeck_coefficient_with_scattering_by_density_of_states_microvolt_per_K": {"300 K": [-288, -113, -20, null], "600 K": [-374, -184, -43, null], "900 K": [-424, -231, -66, null]}, "seebeck_coefficient_by_axis_microvolt_per_K": {"a": {"300 K": [-335, -153, -44, null], "600 K": [-427, -235, -85, null], "900 K": [-483, -289, -122, null]}, "c": {"300 K": [-336, -154, -43, null], "600 K": [-426, -234, -81, null], "900 K": [-479, -284, -111, null]}}, "conductivity_over_relaxation_time_1e18_per_ohm_m_s": {"300 K": [0.094, 0.92, 7.8, null], "600 K": [0.088, 0.86, 7.5, null], "900 K": [0.082, 0.81, 7.2, null]}, "conductivity_over_relaxation_time_by_axis_1e18_per_ohm_m_s": {"a": {"300 K": [0.11, 1.0, 8.7, null], "600 K": [0.098, 0.97, 8.4, null], "900 K": [0.092, 0.91, 8.1, null]}, "c": {"300 K": [0.072, 0.7, 5.9, null], "600 K": [0.067, 0.66, 5.7, null], "900 K": [0.062, 0.61, 5.3, null]}}, "fermi_level_above_the_conduction_band_bottom_eV": {"300 K": [-0.03, 0.04, 0.24, null], "600 K": [-0.13, 0.01, 0.23, null], "900 K": [-0.24, -0.05, 0.21, null]}, "conductivity_mass_in_electron_masses": {"300 K": [0.3, 0.31, 0.36, null], "600 K": [0.32, 0.33, 0.37, null], "900 K": [0.34, 0.35, 0.39, null]}, "seebeck_mass_in_electron_masses": {"300 K": [0.29, 0.29, 0.31, null], "600 K": [0.3, 0.3, 0.32, null], "900 K": [0.31, 0.31, 0.32, null]}, "highest_power_factor_over_relaxation_time_1e10_W_per_m_K2_s": {"300 K": 2.2, "600 K": 5.9, "900 K": 10}, "doping_at_that_power_factor_per_cm3": {"300 K": 1e+19, "600 K": 4e+19, "900 K": 7e+19}, "seebeck_coefficient_at_that_power_factor_microvolt_per_K": {"300 K": -133, "600 K": -137, "900 K": -143}, "gap_of_these_bands_eV": 2.11}, "structure": {"cell": {"a": 4.11, "c": 9.107}, "sites": [["Ag", "1a", 0, 0, 0], ["Sr", "2g", 0, 0.5, 0.3463], ["Cu", "1b", 0.5, 0.5, 0], ["Se", "2g", 0, 0.5, 0.815], ["F", "1c", 0.5, 0.5, 0.5], ["F", "1d", 0, 0, 0.5]], "relaxed_in": "r²SCAN", "starting_structure": "a calculated one from the Open Quantum Materials Database"}, "ground_state": {"method": "r²SCAN", "program": "dft", "energy_above_hull_meV_per_atom": 29, "magnetic_order": "none"}, "notes_on_the_results": {"notes": ["The bands are r²SCAN's, corrected by a fit to HSE06's own levels at 40 k-points. Near the edges the fit misses a point that is left out of it by about 2 meV, on average.", "The bands have a gap of 2.11 eV, against a gap of 1.47 eV in r²SCAN with spin–orbit coupling.", "Within 0.3 eV of their bottom, the conduction bands have minima at Γ (one valley).", "The sums count the calculated bands' states within 1.2 eV of the band edges, with BoltzTraP2's limit on the Fermi function's argument (fd._FD_XMAX) set to 60. For the second set, our script finds the mean squared velocity at each energy in bins of 0.005 meV, on up to eight randomly shifted k-meshes.", "BoltzTraP2 interpolated the bands from 509 k-points that symmetry leaves distinct, and misses further points near the edges by about 1 meV. The crystal's lattice planes lie up to 9.1 Å apart, so each k-point near a band edge was put on a line of 16 across the zone, at right angles to those planes. As a check, the sums were repeated with lines of half as many, and with a Fourier series that is smoother from one line to the next, each time with other random shifts. That changes the given tables of Seebeck coefficients and conductivities by 1% or less, with a coefficient's size taken as at least 86 μV/K and at most 500.", "A null Seebeck coefficient at one doping is where the Fermi level would lie over 0.5 eV beyond the gap, which wasn't calculated."]}, "run_times": {"this_property": ["r²SCAN+SOC single point with band energies, 4 runs (8 atoms, 64 k-points): from 11 s (bands at 40 k-points) to 28 s (bands at 66 k-points) on 16 vCPUs, summing to 69 s.", "r²SCAN+SOC single point with band energies, 2 runs (8 atoms, 64 k-points): 27 s (bands at 5 k-points) and 32 s (bands at 10 k-points) on 4 vCPUs (Intel Xeon).", "Gaussian-process model of a hybrid's correction to the bands, 3 runs: 1 to 2 s each on 4 vCPUs (AMD EPYC), summing to 5 s.", "HSE06+SOC single point with band energies, 2 runs (8 atoms, 32 k-points, light settings): 64 s (bands at 18 k-points) and 2.5 min (bands at 12 k-points) on 16 vCPUs.", "r²SCAN+SOC single point with band energies, 3 runs (8 atoms, 64 k-points): from 56 s (bands at 118 k-points) to 64 s (bands at 117 k-points) on 16 vCPUs (Intel Xeon), summing to 2.9 min.", "BoltzTraP2, band interpolation and Boltzmann transport, 3 runs (8 atoms, 10 bands): from 17 s to 18 s (both of those: 509 irreducible k-points) on 4 vCPUs (AMD EPYC), summing to 52 s.", "BoltzTraP2, band interpolation and search for valleys (8 atoms, 10 bands, 163 irreducible k-points): 4 s on 4 vCPUs (AMD EPYC).", "Together these used 2.2 vCPU-hours."]}}